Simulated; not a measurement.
{"formula": "Tl2Fe3S4", "space_group": "Ibam", "property": "altermagnetism and spin splitting", "method": {"name": "r²SCAN", "program": "dft", "known_error": "Its classing of a given order agreed with a second analysis for all 137 antiferromagnets in our tests, so it is as sure as the calculated order and structure."}, "notes": ["These values belong to the calculated collinear order, which may well not be the real one, and another order would have others.", "The values leave out spin–orbit coupling.", "The remaining notes are on the crystal's structure and ground state.", "r²SCAN's large moments can open a gap in a chalcogenide or pnictide of Fe, Co or Ni that is really a metal, as FeSe is, though a real gap may also be over twice as wide.", "r²SCAN can choose the wrong magnetic order, or give one to a crystal that really has none."], "caution": "The crystal's structure or ground state is in some doubt; see the notes after the results.", "values": {"is_altermagnet": false, "largest_spin_moment_within_a_sphere_μB": 3.24, "best_other_order_less_best_altermagnet_meV_per_magnetic_atom": -2.5}, "structure": {"cell": {"a": 5.397, "b": 10.543, "c": 13.666}, "sites": [["Tl", "8j", 0.237, 0.3759, 0], ["Fe", "4a", 0, 0, 0.25], ["Fe", "8g", 0, 0.2584, 0.25], ["S", "16k", 0.2389, 0.1285, 0.1487]], "relaxed_in": "r²SCAN", "starting_structure": "a measured one from the Crystallography Open Database"}, "ground_state": {"method": "r²SCAN", "program": "dft", "energy_above_hull_meV_per_atom": 0, "magnetic_order": "antiferromagnetic"}, "notes_on_the_results": {"notes": ["In the calculated order, spins are opposed in half of the Fe2–Fe2 pairs at 2.70 Å and in none of the Fe1–Fe2 pairs at 2.72 Å. An element's sites are numbered as they come in the structure. The real crystal's pattern can be another.", "It isn't an altermagnet, since a translation takes one spin's atoms to the other's, which makes the two spins' bands the same at every k-point. Of the orders that were searched, the best altermagnet lies 2.5 meV per Fe higher. The two oppose about the same shares of the near pairs of spins, so a list of orders by those shares may show them as one.", "The remaining notes are on the crystal's structure and ground state.", "In its magnetic order, a distortion strains the crystal by up to 0.4% and shifts atoms by up to 0.09 Å, which is averaged out in the structure that is given.", "The ground state's band edges weren't searched for again with spin–orbit coupling, so its gap with that may be too wide."]}}